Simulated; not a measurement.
{"formula": "KBOF2", "space_group": "P2_1/c", "property": "point defect", "of": {"defect": "O vacancy", "site": ["O", "4e", 0.1414, 0.2386, 0.6256]}, "method": {"name": "HSE06 supercell at one k-point, with the atoms held where r²SCAN left them after a search in PBEsol, and corrected for its size", "program": "VASP 6.6.1, with our DFT code for the band gap and the permittivities, and pydefect 0.10.1 for the correction", "known_error": "Seven anion vacancies' levels were 0.5 eV from measured ones on average."}, "notes": ["Charges from +2 to 0 were calculated, in a supercell of 120 atoms whose images lie 11.9 Å apart. There, at one mean-value k-point, away from Γ, VASP relaxed nine defect structures with PBEsol, and then, with r²SCAN, the best at each charge that the defect held. A relaxation stops, often at its first step in the second functional, once it is predicted to gain under 4 meV more in the first or 8 meV in the second, and that gain is counted. One that runs out of steps may have up to 50 meV left. The size correction (after Kumagai and Oba) uses a static permittivity of 4.8 to 5.6 by axis. Of three sites it is on the one that is lowest at a charge of +2, by 0.00 and 0.09 eV in PBEsol. Its other charges were started only there, and on another site its levels may differ.", "The remaining notes are on the crystal's structure and ground state.", "The gap in r²SCAN is typically 20 to 30% too narrow, by our tests."], "caution": "Some of these results are doubtful; see the notes after them.", "values": {"host_band_gap_eV": 8.11, "stable_charges": [2, 0], "further_charges_may_be_stable": true, "transition_levels": [{"charges": "+2/0", "above_valence_band_eV": 3.27, "below_conduction_band_eV": 4.84}]}, "structure": {"cell": {"a": 9.732, "b": 6.919, "c": 15.077, "beta": 128.7}, "sites": [["K", "4e", 0.1039, 0.0928, 0.431], ["K", "4e", 0.2852, 0.5664, 0.5823], ["K", "4e", 0.347, 0.7163, 0.8527], ["B", "4e", 0.0844, 0.1476, 0.1762], ["B", "4e", 0.2859, 0.1079, 0.6913], ["B", "4e", 0.346, 0.2332, 0.8654], ["O", "4e", 0.1414, 0.2386, 0.6256], ["O", "4e", 0.1999, 0.1392, 0.2967], ["O", "4e", 0.3576, 0.0828, 0.8062], ["F", "4e", 0.051, 0.549, 0.6313], ["F", "4e", 0.0896, 0.7152, 0.3665], ["F", "4e", 0.2292, 0.5818, 0.1357], ["F", "4e", 0.3431, 0.1514, 0.9531], ["F", "4e", 0.421, 0.1662, 0.6827], ["F", "4e", 0.4902, 0.6547, 0.0692]], "relaxed_in": "r²SCAN", "starting_structure": "a measured one from the Crystallography Open Database"}, "ground_state": {"method": "r²SCAN", "program": "our DFT code", "energy_above_hull_meV_per_atom": 0, "magnetic_order": "none"}, "notes_on_the_results": {"notes": ["VASP then ran HSE06 on three of the defect's structures and on the perfect cell, with the atoms held. Those are the states that were stable in r²SCAN or might become so, and the hybrid hasn't tested any other charge. The valence-band top is the perfect cell's highest level, moved by r²SCAN's step from its k-point to the true top, and the gap of 8.1 eV is HSE06's by our DFT code.", "As the Fermi level rises through the gap, the defect's charge goes from +2 to 0. (+2/0) lies 3.27 eV above the valence-band top and 4.84 eV below the conduction-band bottom. It takes more than one electron at once (negative U), and there the charge +1 lies 0.24 eV higher. No negative state was found to be stable in the gap.", "Counting from the valence-band top, the study from r²SCAN's energies, in the same gap, has (+2/0) at 3.24 eV.", "At a charge of +2, its 2 nearest B (at first 1.43 Å away) move by 0.2 to 0.5 Å outwards. At a charge of 0, its 2 nearest B (at first 1.43 Å away) move about 0.3 Å inwards.", "No run was made at a negative charge, since the search stops where PBEsol shows no level of the defect's own for more electrons, so such a state isn't ruled out.", "The study in r²SCAN has these doubts, which the hybrid hasn't tested. With the Fermi level at the valence-band top, F on O's site and a distant vacancy of F together cost 1.9 eV less, so there this vacancy may turn into such a pair.", "HSE06 often makes so wide a gap too narrow, by a few tenths of an eV or, in the widest, by over 2 eV, so levels may lie further from one edge or both than is given, and one just inside the true gap may be missed."]}, "run_times": {"this_property": ["Our DFT code, r²SCAN single point (60 atoms, 12 k-points): 32 s on 4 vCPUs (Intel Xeon Platinum 8375C).", "Our DFT code, HSE06 single point (60 atoms, 8 k-points): 3.5 min on 32 vCPUs (Intel Xeon).", "Our DFT code, r²SCAN single point with band energies (60 atoms, 45 k-points, bands at 4 k-points): 18 s on 16 vCPUs (Intel Xeon).", "Our DFT code, r²SCAN DFPT Γ-point phonons, permittivity and Born charges with their ground state (60 atoms, 12 k-points, further k-points of its own for the field's response): 9 s on one H100 GPU.", "pydefect, finite-size charge corrections, 10 runs: 2 to 4 s each on 4 vCPUs (AMD EPYC), summing to 29 s.", "Its runs, timed or not, include those on the perfect crystal, and the semilocal search for the defect's structures."]}}